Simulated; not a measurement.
{"formula": "AuSn3Sb2", "space_group": "Immm", "property": "plasma frequency and Fermi velocity", "method": {"name": "r²SCAN+rVV10", "program": "The DFT code and BoltzTraP2 26.3.1", "known_error": "In our tests on 28 metals, its plasma frequencies missed the measured ones by 13% in the median and were mostly too high, most of all in the magnets Fe and FeSn, at 1.7 and 2.6 times the measured."}, "notes": ["BoltzTraP2 interpolated the bands from 4245 irreducible k-points. The sums over the Fermi surface are at 300 K, without spin–orbit coupling. The plasma frequency is Drude's, unscreened. All electrons are taken to have one mean free path λ, which isn't calculated. Correlations that make electrons heavier are left out."], "structure": {"cell": {"a": 3.305, "b": 5.239, "c": 17.789}, "sites": [["Au", "2a", 0, 0, 0], ["Sn", "2c", 0.5, 0.5, 0], ["Sn", "4i", 0, 0, 0.1541], ["Sb", "4i", 0, 0, 0.3269]], "relaxed_in": "r²SCAN+rVV10", "starting_structure": "a calculated one from the Alexandria database"}, "values": {"plasma_frequency_eV": 7.61, "rms_fermi_velocity_1e5_m_per_s": 11.0, "resistivity_times_mean_free_path_1e-16_ohm_m2": 9.91, "lowest_plasma_frequency_eV": 7.3, "highest_plasma_frequency_eV": 8.14, "resistivity_times_mean_free_path_along_best_axis_1e-16_ohm_m2": 8.64, "resistivity_times_mean_free_path_along_worst_axis_1e-16_ohm_m2": 10.9}, "ground_state": {"method": "r²SCAN+rVV10", "program": "dft", "energy_above_hull_meV_per_atom": 129, "magnetic_order": "none"}, "notes_on_the_results": {"notes": ["The plasma frequency is 8.14 eV along a, 7.35 along b and 7.30 along c, with a root mean square of 7.61. On their own k-mesh, these sums have 0.47 states per eV and atom at the Fermi level.", "The resistivity times λ is 8.64 × 10⁻¹⁶ Ω m² along a, 10.5 along b and 10.9 along c, with a harmonic mean of 9.91."]}, "run_times": {"this_property": ["r²SCAN+rVV10 single point with band energies (6 atoms, 336 k-points, bands at 93 k-points): 24 s on 4 vCPUs (Intel Xeon).", "r²SCAN+rVV10 single point with band energies, 9 runs (6 atoms, 336 k-points): from 10 s (bands at 229 k-points) to 47 s (bands at 2,122 k-points) on 16 vCPUs (Intel Xeon), summing to 3.5 min.", "BoltzTraP2, band interpolation and Boltzmann transport, 4 runs (6 atoms, 7 bands): from 15 s (93 irreducible k-points) to 22 s (1,533 irreducible k-points) on 4 vCPUs (AMD EPYC), summing to 70 s.", "BoltzTraP2, band interpolation and Boltzmann transport (6 atoms, 7 bands, 4,245 irreducible k-points): 71 s on 32 vCPUs (AMD EPYC).", "Together these used 99 vCPU-minutes."]}}